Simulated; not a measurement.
{"formula": "CaMoO3", "space_group": "P2_1/c", "property": "surface energy and band edges", "of": {"face": "(0 1 0)", "termination": "2 O, with O at 0.57 Å beneath it as cut"}, "method": {"name": "r²SCAN+U (U = 2.7 eV on Mo) on a slab, with HSE06 for the band edges that are marked so", "program": "dft", "known_error": "Magnets with a gap are untested, and on ten faces of other crystals ionisation energies were on average 0.8 eV too low in r²SCAN and 0.4 eV off in HSE06, and up to 1.7 and 1.1 too low. No slab in those tests had a U."}, "notes": ["Those differ slightly, which adds to the error of any difference between the runs, and can by itself fail a check.", "The slab was started in the crystal's magnetic order, and no other was tried at the face.", "The moments are sizes, for each element's outermost atoms, however deep those lie. Each is within a sphere whose radius is about 0.4 of its atom's shortest bond, so a change in that bond at the face changes the value by that alone.", "The cut breaks 13.7 Ca–O (2.35 to 2.60 Å) and 9.1 Mo–O (2.00 to 2.09 Å) bonds per nm², for the two new faces together.", "The slab is bare and stoichiometric. A learned potential (PET-OMat) chose its cut and starting positions, from which r²SCAN+U relaxed it, with its middle held. A reconstruction may have been missed.", "The remaining notes are on the crystal's structure and ground state.", "The gap in r²SCAN+U may be too narrow, but a U on Mo or W can also open a gap in a crystal that is really a metal.", "r²SCAN+U can choose the wrong magnetic order, or give one to a crystal that really has none."], "caution": "Some of these results are doubtful; see the notes after them.", "values": {"surface_energy_J_per_m2": 1.42, "ionisation_energy_eV": 4.06, "electron_affinity_eV": 2.88, "ionisation_energy_hse06_eV": 4.04, "electron_affinity_hse06_eV": 2.66, "gap_at_face_eV": 1.18, "tensile_surface_stress_averaged_over_directions_N_per_m": 1.9, "outer_atoms_move_out_from_slab_middle_A": {"O": -0.2}, "moment_within_spheres_of_topmost_atoms_μB": {"Mo": 0.87}, "their_moment_within_spheres_in_the_crystal_μB": {"Mo": 1.05}}, "structure": {"cell": {"a": 7.711, "b": 5.466, "c": 5.692, "beta": 89.97}, "sites": [["Ca", "4e", 0.2502, 0.0164, 0.4458], ["Mo", "2a", 0, 0, 0], ["Mo", "2b", 0.5, 0, 0], ["O", "4e", 0.0486, 0.2037, 0.6957], ["O", "4e", 0.2503, 0.5951, 0.5308], ["O", "4e", 0.4482, 0.1933, 0.709]], "relaxed_in": "r²SCAN+U (U = 2.7 eV on Mo)", "starting_structure": "a calculated one from the Alexandria database", "slab": {"atoms": 60, "thickness_A": 16.4, "surface_cell": {"a": 5.69, "b": 7.71, "gamma": 90.0}}}, "ground_state": {"method": "r²SCAN+U", "program": "dft", "energy_above_hull_meV_per_atom": 0, "magnetic_order": "antiferromagnetic"}, "notes_on_the_results": {"notes": ["In HSE06 the crystal and the slab may have their open shells in different states, so its band edges are less sure.", "In the slab's middle, the orbitals that have a U started from the crystal's own filling. Near its faces they went on from a thinner slab's, which had started from that too. The free atoms were slightly shaken. Some or all of the outer Mo ions ended in another filling than the crystal's. The outer ions' other fillings weren't searched, and one may lie lower.", "The remaining notes are on the crystal's structure and ground state.", "The crystal's structure is within 0.1 Å of space group Pnma."]}, "run_times": {"this_property": ["The learned potential PET-OMat, first guess at the structure, which DFT may not use (20 atoms): 8 s on 4 vCPUs (AMD EPYC).", "The learned potential PET-OMat, screening and relaxations of candidate slabs, 3 runs (at most 96 atoms): from 99 s (1 face) to 6.2 min (14 faces) on 16 vCPUs (AMD EPYC), summing to 9.7 min.", "r²SCAN+U single point, 15 runs (spin-polarised): from 12 s (20 atoms, 60 k-points) to 2.3 min (60 atoms, 30 k-points, cell with vacuum) on 16 vCPUs (AMD EPYC), summing to 13 min.", "r²SCAN+U relaxation in a fixed cell, 10 runs (spin-polarised): from 36 s (20 atoms, 60 k-points, 6 steps) to 4.3 min (40 atoms, 9 k-points, cell with vacuum, 11 steps) on 16 vCPUs (AMD EPYC), summing to 19 min.", "r²SCAN+U single point with band energies, 4 runs (spin-polarised): from 10 s (20 atoms, 36 k-points, bands at 1 k-point) to 4.2 min (60 atoms, 30 k-points, bands at 38 k-points, cell with vacuum) on 16 vCPUs (AMD EPYC), summing to 9.3 min.", "HSE06 single point with band energies (20 atoms, 36 k-points, bands at 4 k-points, spin-polarised): 79 s on 16 vCPUs (AMD EPYC).", "PBEsol+U single point, 2 runs (20 atoms, 12 k-points, spin-polarised): 7 s each on 4 vCPUs (Intel Xeon).", "PBEsol+U search for the lowest filling of the orbitals (20 atoms, 12 k-points, spin-polarised, light settings): 39 s on 4 vCPUs (Intel Xeon).", "HSE06 single point with band energies (20 atoms, 36 k-points, bands at 4 k-points, spin-polarised): 6.2 min on 16 vCPUs (AMD EPYC).", "HSE06 single point, 3 runs (40 atoms, spin-polarised, cell with vacuum): from 30 min (6 k-points) to 54 min (9 k-points) on 16 vCPUs (AMD EPYC), summing to 2.0 h.", "r²SCAN+U single point, 2 runs (60 atoms, spin-polarised, cell with vacuum): 3.2 min (16 k-points) and 48 min (100 k-points) on 32 vCPUs (AMD EPYC).", "Together these used 75 vCPU-hours.", "These runs were for 4 cuts of its faces together."]}}